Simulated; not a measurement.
{"formula": "IrB", "space_group": "P-6m2", "property": "Mössbauer parameters", "of": {"nucleus": "193Ir"}, "method": {"name": "r²SCAN", "program": "dft", "known_error": "These runs use's own PAW data, which differ from the ground state's."}, "notes": ["Spin–orbit coupling is left out, which can move the gradients at and beside Ir. In our tests it moved some heavy elements' by next to nothing, and Bi's in Bi₂Se₃ by over half."], "structure": {"cell": {"a": 3.034, "c": 2.699}, "sites": [["Ir", "1a", 0, 0, 0], ["B", "1d", "1/3", "2/3", 0.5]], "relaxed_in": "r²SCAN", "starting_structure": "a calculated one from the Materials Project"}, "values": {"sites": {"Ir": {"isomer_shift_mm_per_s": -0.12, "quadrupole_splitting_mm_per_s": -3.31, "Vzz_1e21_V_per_m2": -21.5, "asymmetry": 0, "Vzz_axis": "along c"}}}, "ground_state": {"method": "r²SCAN", "program": "dft", "energy_above_hull_meV_per_atom": 46, "magnetic_order": "none"}, "notes_on_the_results": {"notes": ["The parameters are for atoms at rest. Velocities are for the γ ray of 73 keV. The splitting has the sign of eQVzz, for the ground level's tabulated quadrupole moment Q of +751 mb (Stone, IAEA, INDC(NDS)-0833, 2021).", "By Löwdin's projections in the DFT code, Ir's d orbitals hold 7.77 electrons, and dxy + dx²−y² − (dxz + dyz)/2 − dz² is +0.26, with z along the axis of Vzz. These counts move charge from anions to cations, so they compare only between sites with like neighbours, and to about 0.03 electron. A positive imbalance makes Vzz more positive, but uneven p orbitals, which aren't counted, often outweigh it.", "The isomer shift is against Ir metal, from the density at the nucleus by a straight line that is fitted to the measured shifts of 7 sites. So few sites make the known error itself unsure, and five of them are complex ions, which we calculated in salts of our own choice.", "The remaining notes are on the crystal's structure and ground state.", "The crystal lies 46 meV per atom above another structure of this formula, one built by analogy with a form of CoB, in space group Cmcm."]}, "run_times": {"this_property": ["r²SCAN single point with electric field gradients (2 atoms, 56,129 k-points): 46 s on 4 vCPUs (Intel Xeon).", "r²SCAN single point with electric field gradients on a coarser k-mesh as a check (2 atoms, 21,870 k-points): 28 s on 4 vCPUs (Intel Xeon).", "r²SCAN single point (2 atoms, 11,616 k-points): 8 s on 4 vCPUs (AMD EPYC).", "Together these used 5.5 vCPU-minutes."]}}